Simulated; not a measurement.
{"formula": "Tl5Te2Br", "space_group": "I4/mcm", "property": "dielectric response", "method": {"name": "r²SCAN perturbation theory for the field, and r²SCAN+rVV10 finite displacements for the vibrations, at 0 K", "program": "dft", "known_error": "In our tests against measurements, in r²SCAN, electronic permittivities were typically 5% off (81 crystals)."}, "notes": ["The remaining notes are on the crystal's structure and ground state.", "The ground state's two gaps alone don't show whether spin–orbit coupling has inverted the bands.", "With spin–orbit coupling a gap in r²SCAN+rVV10 is usually too narrow, unless the bands are inverted, so it needn't be nearer the real one than the gap without."], "caution": "Some of these results are doubtful; see the notes after them.", "structure": {"cell": {"a": 9.011, "c": 12.923}, "sites": [["Tl", "4c", 0, 0, 0], ["Tl", "16l", 0.1474, 0.6474, 0.1542], ["Te", "8h", 0.3437, 0.8437, 0], ["Br", "4a", 0, 0, 0.25]], "relaxed_in": "r²SCAN+rVV10", "starting_structure": "a calculated one from the Materials Project"}, "values": {"static_permittivity": null, "electronic_permittivity": null, "ionic_permittivity": null, "refractive_index": null, "principal_refractive_indices": null, "birefringence": null, "reflectance_below_the_gap": null, "electronic_polarisability_Å3_per_formula_unit": null, "static_permittivity_tensor": null, "electronic_permittivity_tensor": null, "born_charges_e": null, "infrared_active_frequencies_cm-1": null, "permittivity_that_each_adds": null, "other_optical_frequencies_cm-1": null, "highest_polar_longitudinal_frequency_cm-1": null}, "ground_state": {"method": "r²SCAN+rVV10", "program": "dft", "energy_above_hull_meV_per_atom": 0, "magnetic_order": "none"}, "notes_on_the_results": {"notes": ["The numbers that follow are only as calculated, and are too unsure to count as results. In r²SCAN+rVV10 the least direct gap is only 0.22 eV, under our limit of 0.3 eV, below which the response to a field may not be converged.", "Electronic permittivity ε∞, with the ions held: 13.14 in the plane of a and b and 12.69 along c, with a mean of 12.99. Well below the gap and above the vibrations, the mean gives a refractive index of 3.604, and the birefringence is 0.063, with the lower index for a field along c. The least direct gap is only 0.22 eV in r²SCAN+rVV10, whose gaps are usually too narrow, so the electronic permittivity and the figures that grow with it may be too large. In our tests r²SCAN's ε∞ was 7% above measurement in GaAs, but 29% in Cu₂O, whose band edge has d states.", "Born charges in e, as means over directions: Tl1 +2.16 (principal values +1.66, +2.41 and +2.41), Tl2 +2.10 (principal values +1.89, +2.09 and +2.34), Te −4.04 (principal values −4.78, −3.71 and −3.63), Br −2.50.", "Static permittivity, with the ions free and the cell held: 41.3 in the plane of a and b and 33.2 along c, with a mean of 38.6. Of the 25.7 that the ions add to the mean permittivity, 8.63 comes from the vibration at 43 cm⁻¹ (kinetic energy 55% Tl and 41% Br), 4.34 from that at 72 cm⁻¹ (60% Te and 30% Tl) and 3.17 from that at 49 cm⁻¹ (59% Tl and 39% Br). The lowest vibration that adds 0.1 or more is at 20 cm⁻¹ (76% Tl and 21% Br), and adds 1.62. The polar vibrations' mean frequency, weighted by what each adds and taken over inverse squares, is 44 cm⁻¹.", "Optical vibrations at Γ, without the longitudinal shift, run from 20 to 107 cm⁻¹, and number 45. The lowest optical vibration's kinetic energy is 76% Tl and 21% Br, and the highest one's 90% Te and 10% Tl. With the field that a long polar wave brings, the highest frequency in any direction is 108 cm⁻¹, and that vibration's kinetic energy is 73% Te and 25% Tl.", "Spin–orbit coupling more than halves the gap in r²SCAN+rVV10, so these values, which leave it out, may be far off.", "The remaining notes are on the crystal's structure and ground state.", "In r²SCAN+rVV10, a gap as narrow as this crystal's is often half the real one, or less."]}, "run_times": {"this_property": ["r²SCAN+rVV10 finite-difference Γ-point phonons with their ground state (16 atoms, 75 k-points): 1.8 min on 16 vCPUs (AMD EPYC).", "r²SCAN DFPT permittivity and Born charges with their ground state (16 atoms, 75 k-points, further k-points of its own for the field's response): 72 s on 16 vCPUs (AMD EPYC).", "Together these used 47 vCPU-minutes."]}}